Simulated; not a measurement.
{"material": "amorphous SiO₂/largely crystalline HfO₂ with an oxide layer of 50% Al and 50% Sc", "family": "dipole layers between amorphous silica and largely crystalline hafnia", "design": {"dopant": "Sc", "codopant": "Al", "share": 50}, "added_cations_1e14_per_cm2": {"Al": 3.63, "Sc": 3.63}, "method": "Learned potentials made this structure. NEP89 quenched the two films, and PET-MAD relaxed them, and then, with every mass set to 25 u, melted the middle of the stack at 5000 K, held it at 3200 K for 4.5 ps, cooled it to 1400 K in 9 ps and then to 100 K, and relaxed it. r²SCAN at 500 eV (PAW, Γ point, dipole correction) then relaxed it for up to 12 steps, towards 0.12 eV/Å. Atoms tagged 0 stayed where the potentials put them, and those tagged 2 moved as one body. The undoped stacks' and crystalline oxides' values were calculated beforehand in the DFT code, with the same PAW files. A threshold shift is the vacuum step of a blank, which is the same stack with a layer of HfO₂, less this stack's.", "check_against_measurements": "This method missed its check: for six elements, differences between mean shifts were 0.32 V off, where 0.25 was allowed and predicting no change gives 0.44. That supports a large change's direction, and not its size. The other quantities are unchecked. Measured with Al alone, in other stacks: +40 mV for each 10¹⁴/cm² (Suarez-Segovia et al., IEEE Electron Device Letters), and +0.12 V for 0.56 nm of its oxide (Zheng et al., IEEE Transactions on Electron Devices, 2022). Measured with Sc alone, in other stacks: −0.05 V for a whole film of its oxide, with fixed charge taken out (Adachi et al., ECS Transactions 11(4), 157, 2007).", "limits": "There is no silicon channel, gate metal or fixed charge, and the layer was put at the interface by hand. The potentials have no explicit long-range electrostatics. PET-MAD's energies favour large dipoles more than r²SCAN's do, so it probably exaggerates differences between layers. The slab's free faces can set its gap. The melt's height is fixed by an assumed volume for each oxide, which the added thickness mostly repeats.", "note": "This is one small glass. Its step scatters from glass to glass by 0.6 to 1.2 V, depending on the layer, so only the mean of many is a prediction. A state's shares are as the DFT code divides it among the atoms, and another division would give other shares.", "zero_of_the_shifts": "The blank only adds HfO₂ to HfO₂, which should shift nothing, yet its vacuum step lies 0.26 ± 0.05 V from that of the stack with no layer, for an unknown cause. So the zero of these shifts is unsure by about that much, and those from the blank were mostly more negative than the measured ones. This layer's mean shift is negative from the blank and positive from the stack with no layer, so the calculation doesn't show which way it moves a threshold.", "threshold_shift_of_all_cells_V": {"mean": -0.108, "standard_error": 0.071, "cells": 127, "mean_from_the_stack_with_no_layer": 0.156}, "r2SCAN": {"vacuum_step_hafnia_less_silica_eV": -2.417, "slab_gap_eV": 3.843, "highest_filled_state_shares": {"O": 0.95, "Si": 0.01, "Hf": 0.01, "Sc": 0.01, "Al": 0.02}, "lowest_empty_state_shares": {"O": 0.39, "Si": 0.0, "Hf": 0.61, "Sc": 0.0, "Al": 0.0}, "threshold_shift_V": 0.587, "largest_force_left_eV_per_angstrom": 0.096, "dopants": {"Al": {"effective_coordination_number": 4.19, "oxygen_bond_angstrom": 1.807, "share_of_its_oxygens_on_Si": 0.2, "share_of_its_oxygens_on_Hf": 0.67}, "Sc": {"effective_coordination_number": 4.64, "oxygen_bond_angstrom": 2.056, "share_of_its_oxygens_on_Si": 0.2, "share_of_its_oxygens_on_Hf": 0.67}}, "Si_O_Si_bridges": 44, "oxygens_on_one_Si": 8, "O_O_bonds": 0}, "structure_from_the_learned_potentials": {"cell_angstrom": [10.5, 10.5, 29.0], "elements": "O O Si O O Si O O O O Si Si O Si O O Si Si Si O Si O O O Si Si O O O O Si Si O O O O Si O O O O O Si O Si Si O Si O O O O Si O O O O O O O O Si O Si Si Si O O Si O O O O O Hf O O O O O O Hf Hf Hf Hf O Hf Hf O O O O O O O Hf O Hf O O O O O O Hf O Hf Hf O O Hf O Hf O O O O O Hf Hf Hf O O Hf O O O Hf O O O Hf Hf O O Hf O O O O Hf Hf O O O Sc O O O Al Al Sc O O Sc O O Al O Al O O O Sc", "tags": "10011100110111100111001010010100011010000001010000110001011001111111010121122121211112211111222221211221122211222122111111112222111221221211222211111111111111111111", "positions_angstrom": [[7.108, 5.073, 11.337], [4.109, 6.675, 7.628], [1.584, 4.051, 8.151], [7.331, 10.33, 12.78], [4.835, 6.281, 11.247], [1.628, 4.11, 11.333], [2.352, 7.379, 5.875], [8.678, 5.124, 7.768], [1.647, 0.13, 9.629], [8.851, 3.729, 9.882], [1.629, 8.667, 6.596], [8.643, 4.714, 11.168], [10.32, 7.446, 13.184], [1.812, 8.962, 9.747], [6.48, 1.384, 10.774], [1.655, 8.47, 8.222], [7.398, 9.168, 8.684], [4.819, 6.885, 12.766], [7.652, 0.38, 11.3], [9.055, 3.767, 12.463], [3.836, 0.393, 6.453], [2.869, 3.189, 7.683], [3.408, 6.369, 13.412], [0.127, 3.354, 7.987], [3.074, 4.825, 13.689], [7.943, 5.652, 6.404], [7.91, 9.407, 5.584], [0.941, 8.034, 10.78], [6.96, 10.434, 7.764], [2.876, 3.908, 12.365], [5.672, 6.67, 8.048], [6.789, 10.482, 6.144], [5.194, 10.15, 5.903], [3.451, 9.176, 9.977], [5.095, 1.924, 12.922], [5.534, 3.272, 6.81], [0.206, 6.874, 11.727], [0.074, 8.82, 6.108], [6.182, 8.06, 8.744], [6.534, 6.389, 6.717], [7.602, 4.289, 5.532], [2.514, 9.981, 6.201], [3.943, 3.288, 6.454], [4.98, 8.441, 12.97], [9.007, 8.393, 6.31], [5.125, 2.082, 11.324], [3.984, 0.674, 8.059], [2.973, 6.073, 6.622], [8.116, 2.613, 7.435], [3.692, 1.853, 5.699], [6.198, 3.944, 18.429], [1.874, 4.266, 9.751], [9.042, 3.619, 8.283], [3.614, 4.779, 5.8], [7.008, 1.477, 5.499], [0.698, 2.807, 11.559], [8.846, 6.849, 5.758], [1.153, 5.567, 11.887], [9.189, 8.978, 15.59], [8.65, 8.45, 7.909], [5.913, 5.393, 9.016], [3.317, 0.291, 9.533], [9.034, 1.254, 11.287], [9.826, 2.284, 12.253], [5.838, 5.043, 14.828], [5.691, 5.071, 10.588], [9.404, 6.154, 11.023], [5.059, 3.607, 10.763], [7.038, 2.917, 6.269], [7.781, 9.691, 10.162], [1.665, 5.462, 7.373], [3.863, 1.324, 10.623], [0.474, 6.038, 23.495], [2.022, 4.732, 14.891], [2.441, 4.348, 19.457], [8.114, 7.779, 21.486], [5.394, 0.783, 21.681], [1.44, 6.092, 19.581], [8.158, 2.527, 23.44], [3.959, 9.56, 19.885], [0.469, 2.538, 23.5], [5.417, 9.472, 17.879], [2.688, 7.881, 19.329], [0.069, 6.118, 18.004], [5.223, 5.967, 18.153], [0.467, 9.54, 23.501], [6.866, 4.278, 23.067], [7.892, 7.738, 19.415], [9.28, 9.473, 19.783], [3.801, 0.157, 17.656], [0.869, 10.211, 16.103], [7.118, 4.071, 15.026], [8.114, 4.276, 21.482], [8.158, 9.524, 23.446], [5.393, 4.283, 21.677], [1.616, 7.789, 23.072], [0.144, 0.786, 21.684], [2.714, 0.871, 19.312], [2.864, 7.794, 21.485], [4.106, 2.458, 19.567], [6.432, 9.341, 16.021], [8.114, 0.775, 21.488], [5.393, 7.786, 21.679], [8.903, 2.56, 19.64], [8.934, 4.546, 15.673], [0.142, 7.788, 21.685], [4.278, 2.534, 21.967], [6.865, 7.779, 23.07], [1.291, 7.725, 17.711], [10.377, 6.062, 15.869], [1.614, 0.788, 23.075], [8.163, 6.023, 23.441], [9.529, 2.533, 21.969], [1.392, 2.531, 19.728], [5.717, 2.532, 23.495], [2.91, 9.54, 23.445], [6.763, 9.45, 19.428], [1.442, 9.759, 19.172], [7.859, 4.436, 19.411], [0.029, 9.352, 17.776], [2.591, 3.527, 16.361], [6.366, 1.11, 18.26], [9.171, 7.76, 17.81], [8.027, 0.625, 19.322], [2.865, 4.286, 21.482], [2.915, 6.038, 23.436], [2.912, 2.541, 23.443], [9.531, 6.032, 21.968], [6.679, 7.558, 17.714], [1.043, 4.287, 17.753], [5.41, 5.728, 16.197], [9.527, 9.535, 21.972], [6.863, 0.778, 23.072], [6.692, 6.079, 19.69], [5.721, 6.032, 23.491], [4.282, 6.035, 21.963], [9.285, 6.024, 19.796], [0.143, 4.283, 21.683], [3.953, 6.052, 19.863], [3.584, 4.607, 17.82], [1.619, 4.286, 23.07], [4.277, 9.536, 21.97], [5.716, 9.531, 23.498], [2.864, 0.792, 21.488], [10.016, 1.526, 13.66], [9.771, 0.722, 15.362], [8.833, 4.75, 17.644], [4.42, 0.343, 14.869], [2.614, 2.148, 14.842], [4.39, 2.123, 14.518], [5.242, 2.493, 18.073], [2.733, 0.485, 15.963], [4.517, 2.574, 16.448], [4.149, 7.802, 17.939], [0.015, 2.509, 18.086], [5.969, 6.082, 13.611], [9.775, 2.749, 16.085], [9.705, 7.395, 14.799], [9.386, 0.639, 17.754], [7.681, 8.051, 16.262], [8.098, 6.673, 15.223], [4.486, 4.097, 14.353], [1.876, 1.82, 17.412], [5.851, 9.819, 13.989]]}, "structure_after_r2SCAN": {"cell_angstrom": [10.5, 10.5, 29.0], "elements": "O O Si O O Si O O O O Si Si O Si O O Si Si Si O Si O O O Si Si O O O O Si Si O O O O Si O O O O O Si O Si Si O Si O O O O Si O O O O O O O O Si O Si Si Si O O Si O O O O O Hf O O O O O O Hf Hf Hf Hf O Hf Hf O O O O O O O Hf O Hf O O O O O O Hf O Hf Hf O O Hf O Hf O O O O O Hf Hf Hf O O Hf O O O Hf O O O Hf Hf O O Hf O O O O Hf Hf O O O Sc O O O Al Al Sc O O Sc O O Al O Al O O O Sc", "tags": "10011100110111100111001010010100011010000001010000110001011001111111010121122121211112211111222221211221122211222122111111112222111221221211222211111111111111111111", "positions_angstrom": [[7.127, 5.095, 11.352], [4.109, 6.675, 7.628], [1.584, 4.051, 8.151], [7.506, 10.466, 12.746], [4.833, 6.311, 11.139], [1.654, 4.191, 11.263], [2.352, 7.379, 5.875], [8.678, 5.124, 7.768], [1.691, 0.15, 9.635], [8.828, 3.718, 9.875], [1.629, 8.667, 6.596], [8.655, 4.733, 11.127], [10.265, 7.56, 13.012], [1.85, 8.986, 9.718], [6.554, 1.377, 10.674], [1.655, 8.47, 8.222], [7.398, 9.168, 8.684], [4.839, 7.036, 12.595], [7.759, 0.422, 11.217], [9.129, 3.796, 12.427], [3.836, 0.393, 6.453], [2.869, 3.189, 7.683], [3.43, 6.543, 13.267], [0.127, 3.354, 7.987], [3.108, 4.985, 13.503], [7.943, 5.652, 6.404], [7.91, 9.407, 5.584], [0.978, 8.048, 10.72], [6.96, 10.434, 7.764], [2.946, 4.02, 12.215], [5.672, 6.67, 8.048], [6.789, 10.482, 6.144], [5.194, 10.15, 5.903], [3.487, 9.179, 9.956], [5.263, 1.882, 12.861], [5.534, 3.272, 6.81], [0.204, 6.911, 11.619], [0.074, 8.82, 6.108], [6.182, 8.06, 8.744], [6.534, 6.389, 6.717], [7.602, 4.289, 5.532], [2.514, 9.981, 6.201], [3.943, 3.288, 6.454], [5.042, 8.598, 12.699], [9.007, 8.393, 6.31], [5.22, 2.074, 11.251], [3.984, 0.674, 8.059], [2.973, 6.073, 6.622], [8.116, 2.613, 7.435], [3.692, 1.853, 5.699], [6.131, 4.026, 18.172], [1.9, 4.384, 9.705], [9.042, 3.619, 8.283], [3.614, 4.779, 5.8], [7.008, 1.477, 5.499], [0.766, 2.861, 11.435], [8.846, 6.849, 5.758], [1.139, 5.607, 11.883], [9.111, 9.045, 15.361], [8.65, 8.45, 7.909], [5.913, 5.393, 9.016], [3.356, 0.293, 9.531], [9.116, 1.319, 11.118], [9.909, 2.318, 12.113], [5.848, 5.142, 14.596], [5.72, 5.082, 10.573], [9.43, 6.149, 10.914], [5.124, 3.604, 10.746], [7.038, 2.917, 6.269], [7.833, 9.673, 10.157], [1.665, 5.462, 7.373], [3.931, 1.308, 10.626], [0.389, 6.132, 23.173], [2.036, 4.882, 14.683], [2.348, 4.433, 19.152], [8.029, 7.873, 21.164], [5.309, 0.878, 21.36], [1.36, 6.186, 19.267], [8.073, 2.621, 23.119], [3.883, 9.651, 19.569], [0.384, 2.632, 23.178], [5.324, 9.581, 17.567], [2.598, 7.986, 19.002], [-0.007, 6.194, 17.7], [5.149, 6.06, 17.893], [0.382, 9.635, 23.18], [6.781, 4.373, 22.746], [7.801, 7.829, 19.104], [9.195, 9.566, 19.466], [3.686, 0.233, 17.351], [0.743, 10.307, 15.841], [7.098, 4.133, 14.751], [8.029, 4.37, 21.161], [8.073, 9.618, 23.125], [5.308, 4.378, 21.356], [1.531, 7.883, 22.75], [0.058, 0.88, 21.362], [2.614, 0.962, 18.991], [2.779, 7.889, 21.164], [4.026, 2.538, 19.273], [6.386, 9.462, 15.735], [8.029, 0.87, 21.166], [5.308, 7.881, 21.358], [8.826, 2.646, 19.336], [8.924, 4.591, 15.337], [0.056, 7.882, 21.364], [4.193, 2.628, 21.645], [6.78, 7.873, 22.749], [1.194, 7.822, 17.406], [10.34, 6.119, 15.584], [1.529, 0.883, 22.754], [8.078, 6.117, 23.119], [9.444, 2.627, 21.648], [1.294, 2.618, 19.42], [5.632, 2.626, 23.173], [2.824, 9.634, 23.124], [6.679, 9.545, 19.118], [1.358, 9.851, 18.874], [7.809, 4.523, 19.084], [-0.075, 9.427, 17.496], [2.535, 3.607, 16.094], [6.27, 1.199, 17.962], [9.076, 7.823, 17.512], [7.933, 0.716, 19.009], [2.78, 4.381, 21.16], [2.83, 6.133, 23.114], [2.827, 2.636, 23.122], [9.446, 6.127, 21.647], [6.576, 7.672, 17.426], [0.974, 4.362, 17.455], [5.409, 5.791, 15.973], [9.442, 9.63, 21.651], [6.778, 0.873, 22.751], [6.628, 6.166, 19.392], [5.636, 6.126, 23.17], [4.196, 6.13, 21.642], [9.212, 6.112, 19.486], [0.058, 4.378, 21.362], [3.864, 6.151, 19.566], [3.534, 4.671, 17.553], [1.534, 4.38, 22.748], [4.192, 9.63, 21.649], [5.631, 9.626, 23.177], [2.779, 0.887, 21.167], [10.145, 1.496, 13.462], [9.604, 0.715, 15.09], [8.796, 4.791, 17.332], [4.33, 0.402, 14.685], [2.601, 2.266, 14.568], [4.385, 2.201, 14.355], [5.171, 2.595, 17.808], [2.597, 0.56, 15.656], [4.486, 2.672, 16.184], [4.06, 7.89, 17.633], [-0.087, 2.591, 17.761], [5.982, 6.261, 13.456], [9.706, 2.799, 15.782], [9.632, 7.468, 14.593], [9.266, 0.721, 17.443], [7.584, 8.13, 15.981], [8.044, 6.73, 15.002], [4.512, 4.214, 14.11], [1.798, 1.9, 17.114], [5.817, 10.036, 13.733]]}, "run_times": ["melt and quench of 2 cells with the learned potential PET-MAD, 64 runs (164 atoms): 2,060 to 5,225 s each on 4 vCPUs (AMD EPYC, Intel Xeon).", "r²SCAN relaxation, 128 runs (164 atoms): 98 to 963 s each on 16 vCPUs (AMD EPYC, Intel Xeon).", "HSE06 single point, 4 runs (164 atoms): 377 to 1,376 s each on 16 vCPUs (AMD EPYC, Intel Xeon)."]}